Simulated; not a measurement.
{"formula": "HfTi3Ru2", "space_group": "P4/mmm", "property": "orbital make-up of the electronic states", "method": {"name": "r²SCAN, with Löwdin's projections of the states", "program": "our DFT code", "known_error": "In our tests on 61 crystals, our DFT code and VASP agreed within 0.05 eV on a centre and 1 point on a share nine times in ten, but another choice of orbitals often changes a share by 10 to 60% of itself, and typically moves a centre by 0.1 eV, or by 0.3 for an early metal's d and 0.7 for a metal's p."}, "notes": ["Our DFT code projects the states on free atoms' orbitals, made orthogonal by Löwdin's method, and our own script averages over energy, so counts and shares are approximate.", "A shell's centre is the mean energy of the middle 80% of its filled states, over all its element's atoms, and its marks are the means around their 10% and 90% points. Its count includes its share of the bonds, so a formally empty shell has one too.", "Energies are from the Fermi level, and states are counted down to −12 eV, or −17 for Hf 5d and Ti 3d. A shell may have gaps between its marks, so its centre is a mean and needn't be a level. Weight in a distant band can pull a mark far out, and the centre too.", "Densities of states are of both spins, and are converged to about 5%, except beside narrow peaks and in dips. Those at the Fermi level are averaged over about 0.1 eV, so beside a steep edge they take in its tail.", "The rest of the states lies in shells that aren't named, such as most elements' outer s, or in no orbital, as between the atoms. Most metals' empty p shells aren't projected on, so their neighbours' counts and shares take in part of that weight.", "These states are calculated without spin–orbit coupling, which would split Hf 5d."], "values": {"filled_shells": {"Hf 5d": {"electrons_per_atom": 3.3, "centre_eV": -1.38, "lower_mark_eV": -3.3, "upper_mark_eV": -0.3}, "Ti 3d": {"electrons_per_atom": 2.8, "centre_eV": -2.04, "lower_mark_eV": -4.1, "upper_mark_eV": -0.3}, "Ru 4d": {"electrons_per_atom": 7.4, "centre_eV": -2.87, "lower_mark_eV": -4.3, "upper_mark_eV": -1.4}}, "states_at_the_fermi_level_per_eV_per_atom": 0.65, "mean_states_per_eV_per_atom_in_ranges_from_the_fermi_level": {"−1.5 to 0 eV": 0.88, "−0.3 to 0 eV": 0.84, "0 to 0.3 eV": 0.63, "0 to 1.5 eV": 1.04}, "shares_at_the_fermi_level_percent": {"Ti 3d": 55, "Hf 5d": 20, "Ru 4d": 9, "the rest": 16}, "states_at_the_fermi_level_per_eV_per_atom_of_its_element": {"Hf 5d": 0.76, "Ti 3d": 0.71, "Ru 4d": 0.18}}, "structure": {"cell": {"a": 3.089, "c": 10.08}, "sites": [["Hf", "1a", 0, 0, 0], ["Ti", "1d", 0.5, 0.5, 0.5], ["Ti", "2h", 0.5, 0.5, 0.1996], ["Ru", "2g", 0, 0, 0.3479]], "relaxed_in": "r²SCAN", "starting_structure": "a calculated one from the Alexandria database"}, "ground_state": {"method": "r²SCAN", "program": "our DFT code", "energy_above_hull_meV_per_atom": 49, "magnetic_order": "none"}, "notes_on_the_results": {"notes": ["Within 1.5 eV of the Fermi level the density of states, per eV and atom and averaged over about 0.1 eV, is highest (1.92) at +1.40 eV. Within 1.5 eV of the Fermi level it is lowest (0.54) at +0.65 eV."]}, "run_times": {"this_property": ["Our DFT code, r²SCAN single point with density of states (6 atoms, 576 k-points, 3,087-point k-mesh for the density of states): 54 s on 4 vCPUs (Intel Xeon)."]}}